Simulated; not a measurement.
{"material": "amorphous Al₅₁Si₃₇P₁₂ oxide", "nominal_atomic_percent": {"Al": 18.18, "O": 64.35, "P": 4.28, "Si": 13.19}, "how_its_cells_were_made": "The learned potential PET-MAD-S 1.6 cooled 6 melts of about 98 atoms (starting temperature 3700 to 4500 K) at 82 to 99 K/ps, with its pressure corrected to DFT's, to 45% of their starting temperature, and then to 300 K in a few ps. VASP, in r²SCAN+rVV10 without spin, then relaxed each glass's atoms and volume at 0 K. Springs kept the hot anions from pairing. So fast a quench leaves more disorder than a real glass has, and the composition may really crystallise or unmix.", "cell": "Number 2 of 6. One cell's values scatter about the glass's.", "atoms_in_the_cell": {"Al": 18, "O": 63, "P": 4, "Si": 13}, "structure": {"method": "A learned potential's quench, last relaxed in r²SCAN+rVV10 by our DFT code.", "cubic_cell_side_angstrom": 10.61, "positions_angstrom": {"Al": [[4.8, 0.14, 4.14], [9.3, 9.0, 5.07], [2.52, 1.71, 3.51], [10.46, 1.33, 4.73], [4.25, 4.52, 6.14], [7.35, 0.59, 5.12], [7.8, 6.4, 3.97], [3.39, 9.31, 1.39], [1.55, 9.68, 3.83], [3.32, 3.75, 1.11], [4.37, 3.86, 8.88], [0.33, 8.17, 2.15], [2.24, 10.36, 6.25], [1.83, 4.59, 4.43], [2.36, 7.23, 6.1], [6.12, 4.53, 0.59], [0.85, 1.56, 7.91], [6.21, 10.43, 1.88]], "O": [[6.89, 8.9, 1.47], [2.77, 4.46, 8.35], [0.29, 3.29, 7.61], [7.42, 9.19, 5.28], [3.68, 7.66, 7.1], [9.11, 0.19, 4.91], [5.57, 0.75, 5.89], [3.68, 2.68, 10.24], [5.07, 5.42, 7.45], [6.23, 1.04, 0.58], [4.04, 7.77, 0.97], [4.55, 10.12, 2.42], [6.57, 0.37, 3.54], [6.98, 3.19, 3.34], [7.71, 3.83, 0.88], [0.42, 6.53, 1.63], [10.5, 8.76, 3.76], [5.33, 1.03, 8.62], [8.3, 4.85, 4.8], [9.89, 0.89, 8.39], [1.98, 8.87, 2.35], [4.95, 3.89, 1.92], [9.82, 9.01, 6.76], [4.44, 1.95, 3.54], [5.03, 4.28, 4.62], [10.3, 3.99, 1.28], [2.66, 6.82, 9.63], [10.37, 8.28, 9.04], [8.97, 7.09, 5.19], [9.35, 5.19, 7.18], [8.55, 10.11, 9.91], [0.89, 7.19, 7.11], [8.37, 7.51, 10.46], [8.3, 6.88, 2.44], [7.67, 1.63, 9.03], [4.54, 3.02, 7.18], [6.28, 7.04, 4.49], [9.66, 2.78, 4.12], [4.95, 9.05, 4.96], [4.39, 5.14, 10.45], [7.65, 2.27, 5.68], [1.9, 4.66, 0.26], [5.96, 3.39, 9.69], [2.86, 5.58, 5.52], [5.23, 7.36, 9.22], [3.0, 0.19, 4.51], [9.39, 1.78, 0.16], [1.48, 1.66, 9.54], [6.22, 7.8, 6.84], [0.33, 5.33, 4.92], [10.23, 9.12, 0.93], [0.85, 0.97, 6.21], [0.42, 5.46, 8.97], [0.92, 0.73, 3.47], [3.04, 10.55, 0.2], [6.33, 6.24, 0.87], [1.45, 9.59, 7.77], [9.18, 3.97, 9.36], [2.47, 2.17, 1.62], [2.04, 4.69, 2.64], [2.13, 2.95, 4.66], [3.25, 0.75, 7.21], [1.98, 8.78, 5.32]], "P": [[10.15, 4.41, 8.26], [6.16, 8.29, 5.37], [0.35, 8.55, 7.64], [8.93, 0.94, 9.53]], "Si": [[9.4, 8.73, 10.27], [9.11, 3.42, 0.35], [9.58, 5.64, 5.61], [2.61, 1.45, 0.04], [7.4, 7.41, 1.17], [5.36, 3.28, 3.43], [4.72, 1.36, 7.15], [2.0, 5.4, 9.36], [8.16, 3.17, 4.48], [5.0, 7.04, 7.67], [4.19, 6.82, 10.34], [0.89, 5.04, 1.54], [6.19, 1.74, 9.77]]}}, "density": {"method": "The volume that VASP's r²SCAN+rVV10 gave after the learned potential's quench.", "known_error": "It was 4% from the measured density (root mean square) in 45 oxide glasses and dense films.", "g_per_cm3": 2.76}, "thermal_conductivity": {"method": "Calculated by the harmonic theory of Allen and Feldman, in r²SCAN+rVV10 without spin, by our plane-wave PAW DFT code. That relaxed the cell's atoms again at its volume, to 0.003 eV/Å, and found its force constants by perturbation theory, at 500 eV and Γ. They were interpolated to 4×4×4 wavevectors, with the long-ranged forces of the Born charges. A mode's diffusivity sums its couplings to the others by the heat flux, and we gave that sum's delta function a Gaussian's standard deviation of 1.6 meV, which is four spacings of the lower half of the modes. The modes have Bose–Einstein statistics, and the structure is frozen at every temperature. Anharmonicity, the long free paths of sound waves, any electrons' heat and a film's interfaces are left out.", "known_error": "It usually reads low, and it failed its check on films. For about 55 bulk oxide glasses at room temperature, it gave a median 0.8 of the measured value, and 0.65 to 1.1 for eight in ten. About a quarter of those were measured as diffusivities, which we multiplied by our own heat capacities. For 19 oxide and nitride films the median was 0.8 too, but that range was 0.5 to 1.6, and it predicted the changes between one laboratory's films no better than assuming none. In–Zn and In–Ga–Zn oxides read 0.45 to 0.75, and no oxide of Hf or Zr could be checked. Other temperatures are nearly unchecked, and the cold values can be much lower still, as Si₃N₄'s was at 100 K.", "at_300_k_w_per_m_k": 1.11, "along_x_y_and_z_at_300_k_w_per_m_k": [1.05, 1.17, 1.11], "by_temperature_w_per_m_k": {"100 K": 0.485, "150 K": 0.721, "200 K": 0.894, "250 K": 1.02, "300 K": 1.11, "400 K": 1.24, "500 K": 1.31, "600 K": 1.36}}, "dielectric_response": {"method": "Perturbation theory in r²SCAN+rVV10 by our DFT code, on a shifted 2×2×2 mesh, with the ions' part from the harmonic modes at Γ. One soft mode can dominate that part in a cell.", "known_error": "These weren't themselves checked against measurements. In 356 oxide cells both constants were a median 2% above those of a method in VASP, whose static constant erred by about 25% against measured oxides. That one was 1.6 to 1.8 times too high for five of nine films with much La or Zr, and only 0.4 to 0.6 of the four highest measured constants, those of Nb₂O₅, SrTa₂O₆, LaLuO₃ and a bismuth borate.", "electronic_dielectric_constant": 2.5, "static_dielectric_constant": 6.54, "mean_born_charges_e": {"Al": 2.8, "O": -1.69, "P": 3.58, "Si": 3.22}}, "run_times": ["r²SCAN+rVV10 relaxation, perturbation theory with a field and Allen–Feldman sums in our DFT code (98 atoms): 353 s on 16 vCPUs (AMD EPYC)."]}